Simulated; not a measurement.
{"formula": "Sr3Cu2RuO9", "space_group": "P-3m1", "property": "a calculation that gave no result", "of": {"calculation": "the electrons' response", "settings": {"functional": "hse06"}}, "method": {"name": "the electrons' response in HSE06, for the crystal as relaxed in r²SCAN", "program": "dft"}, "notes": ["The remaining notes are on the crystal's structure and ground state.", "Without a U, r²SCAN can turn an insulating oxide or halide with moments into a metal.", "r²SCAN can give a metal moments that are too large, or that the real one lacks, and can choose the wrong order."], "caution": "The crystal's structure or ground state is in some doubt; see the notes after the results.", "structure": {"cell": {"a": 5.47, "c": 6.757}, "sites": [["Sr", "1a", 0, 0, 0], ["Sr", "2d", "1/3", "2/3", 0.3213], ["Cu", "2d", "1/3", "2/3", 0.8422], ["Ru", "1b", 0, 0, 0.5], ["O", "3e", 0.5, 0, 0], ["O", "6i", 0.1648, 0.8352, 0.6622]], "relaxed_in": "r²SCAN", "starting_structure": "a calculated one from the Alexandria database"}, "ground_state": {"method": "r²SCAN", "program": "dft", "energy_above_hull_meV_per_atom": 54, "magnetic_order": "antiferromagnetic", "kind_of_order_is_decided_in_this_method": false}, "notes_on_the_results": {"notes": ["It was stopped before it finished.", "The remaining notes are on the crystal's structure and ground state.", "The magnetic order is undecided, since the lowest states are too close to rank with confidence.", "The ground state leaves out spin–orbit coupling, which is strong on Ru, and can change or remove the moments, and with them the order and any gap."]}, "run_times": {"this_calculation": ["HSE06 single point (30 atoms, 36 k-points, spin-polarised): 1.9 min on 16 vCPUs (Intel Xeon).", "HSE06 DFPT permittivity and Born charges with their ground state, unfinished (30 atoms, 36 k-points, spin-polarised): 10 h on 32 vCPUs (Intel Xeon).", "Together these used 321 vCPU-hours."]}}